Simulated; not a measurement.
{"formula": "Ti5Os2", "space_group": "R-3m", "property": "optical response and colour of a metal", "method": {"name": "r²SCAN", "program": "dft", "known_error": "In our tests on 21 metals, its reflectance near 633 nm missed the measured one by 4 percentage points in the median, but by 19 to 28 in copper, TiN and AuAl₂, and in an earlier test by 38 in VN."}, "notes": ["The spectrum is that of independent particles, without local fields or spin–orbit coupling. The free electrons' damping isn't calculated, but taken as 0.1 eV. The transitions between bands are smeared by 0.1 eV, and their lifetimes, which would smooth peaks and dips, are left out.", "A reflectance is a flat surface's at normal incidence, and the colour is that of its mirror reflection in daylight. They and ε are means over polarisations. The film is free-standing and has that mean ε, and the sunlight is AM1.5G. The sphere is far smaller than the wavelength, and a value for a range is a mean over photon energy. The dip is the lowest clear local minimum from 390 to 750 nm, and its place is only rough.", "The lowest plasmon is taken as the first energy at which ε₁ rises through zero with an ε₂ under 2, or under 5 if that zero is sharp. The strongest peak of energy loss can lie far higher. Over 8 eV ε₁ often grazes zero, so the plasmon can be many eV wide, and another zero could have counted. Its energy hasn't been tested against measurement."], "structure": {"cell": {"a": 4.416, "c": 19.259}, "sites": [["Ti", "3a", 0, 0, 0], ["Ti", "6c", 0, 0, 0.1541], ["Ti", "6c", 0, 0, 0.4251], ["Os", "6c", 0, 0, 0.286]], "relaxed_in": "r²SCAN", "starting_structure": "a guess, made by putting other elements into another crystal's structure, and relaxing or resizing it with learned potentials"}, "values": {"unscreened_plasma_energy_of_free_electrons_eV": 3.47, "least_unscreened_plasma_energy_over_polarisations_eV": 3.03, "polarisation_of_plasmon_and_onset": "across c", "lowest_plasmon_eV": 11.53, "interband_onset_eV": null, "reflectance_percent": {"450 nm": 57, "550 nm": 55, "633 nm": 51, "650 nm": 49}, "permittivity_at_633_nm": {"ε1": 20, "ε2": 21}, "dip_in_reflectance": {"wavelength_nm": 700, "reflectance_percent": 48}, "interband_ε2": {"0.5 eV": 39, "0.75 eV": 35, "1 eV": 23, "1.25 eV": 19, "1.5 eV": 22, "2 eV": 23, "3 eV": 26, "5 eV": 14}, "colour_CIELAB": {"L*": 79, "a*": -2, "b*": -2, "C*": 3}, "sunlight_absorbed_by_an_opaque_piece_percent": 45, "daylight_through_a_10_nm_film_percent": 14, "width_of_hyperbolic_range_eV": 0.0, "absorption_of_a_small_sphere_in_water_um2_per_um3": {"400 to 700 nm": 7.4, "700 to 1350 nm": 4.6}, "mean_interband_ε2_from_800_to_2500_nm": 26}, "ground_state": {"method": "r²SCAN", "program": "dft", "energy_above_hull_meV_per_atom": 0, "magnetic_order": "none"}, "notes_on_the_results": {"notes": ["The free electrons' plasma energy is 3.47 eV (3.7 across c and 3.0 along c). The plasmon is given for light polarised across c, where the crystal conducts best. That polarisation's ε₁ first rises through zero at 1.05 eV, but with an ε₂ of 25 that is too damped to count as a plasmon. The lowest zero that is sharp, or has little loss, is the plasmon at 11.53 eV.", "Up to 8 eV, the mean ε₂ of the transitions between bands has a local peak of 30 at 2.6 eV. For light polarised across c, the ε₂ of the transitions between bands is already over 1 at 0.3 eV, the lowest energy that is looked at, so no onset is given. A clear window, in which it stays under 1 just above the plasmon, is looked for only where the plasmon lies under 5 eV.", "Between 0.5 and 5 eV, a small sphere of it in water absorbs with its most prominent peak at 1.68 eV, where its cross-section for each volume is 5.5 μm² per μm³ and ε is 12 + 19i for the polarisation that absorbs most. By 5 eV that cross-section has risen further, to 36. The sphere's plasmon needs ε₁ near −3.5 and a small ε₂.", "From 3.06 eV to 3.72 eV, ε₁ is negative for one polarisation and positive for another, and that is the widest of several such stretches. But to count as hyperbolic it has to be larger in size than ε₂ in both, and no such range is 0.05 eV wide. Within that stretch it comes nearest at 3.28 eV, where ε is −2.8 + 24i across c and 4.5 + 26i along c."]}, "run_times": {"this_property": ["r²SCAN single point with independent-particle optics (7 atoms, 675 k-points, 116 bands, k·p interpolation between the k-points): 2.5 min on 4 vCPUs (Intel Xeon)."]}}